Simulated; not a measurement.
{"formula": "Zr6RhIn", "space_group": "R-3", "property": "orbital make-up of the electronic states", "method": {"name": "r²SCAN, with Löwdin's projections of the states", "program": "our DFT code", "known_error": "In our tests on 61 crystals, our DFT code and VASP agreed within 0.05 eV on a centre and 1 point on a share nine times in ten, but another choice of orbitals often changes a share by 10 to 60% of itself, and typically moves a centre by 0.1 eV, or by 0.3 for an early metal's d and 0.7 for a metal's p."}, "notes": ["Our DFT code projects the states on free atoms' orbitals, made orthogonal by Löwdin's method, and our own script averages over energy, so counts and shares are approximate.", "A shell's centre is the mean energy of the middle 80% of its filled states, over all its element's atoms, and its marks are the means around their 10% and 90% points. Its count includes its share of the bonds, so a formally empty shell has one too.", "Energies are from the Fermi level, and states are counted down to −12 eV, or −17 for Zr 4d, In 5s and In 5p. A shell may have gaps between its marks, so its centre is a mean and needn't be a level. Weight in a distant band can pull a mark far out, and the centre too.", "Densities of states are of both spins, and are converged to about 5%, except beside narrow peaks and in dips. Those at the Fermi level are averaged over about 0.1 eV, so beside a steep edge they take in its tail.", "The rest of the states lies in shells that aren't named, such as most elements' outer s, or in no orbital, as between the atoms. Most metals' empty p shells aren't projected on, so their neighbours' counts and shares take in part of that weight.", "These states are calculated without spin–orbit coupling, which would split In 5p."], "structure": {"cell": {"a": 8.143, "c": 8.967}, "sites": [["Zr", "18f", 0.0134, 0.2434, 0.2236], ["Rh", "3a", 0, 0, 0], ["In", "3b", 0, 0, 0.5]], "relaxed_in": "r²SCAN", "starting_structure": "a calculated one from the Alexandria database"}, "values": {"filled_shells": {"Zr 4d": {"electrons_per_atom": 3.1, "centre_eV": -1.56, "lower_mark_eV": -3.5, "upper_mark_eV": -0.3}, "Rh 4d": {"electrons_per_atom": 8.2, "centre_eV": -3.03, "lower_mark_eV": -3.6, "upper_mark_eV": -1.8}, "In 5s": {"electrons_per_atom": 1.1, "centre_eV": -6.25, "lower_mark_eV": -6.9, "upper_mark_eV": -3.8}, "In 5p": {"electrons_per_atom": 2.5, "centre_eV": -2.29, "lower_mark_eV": -3.9, "upper_mark_eV": -0.8}}, "states_at_the_fermi_level_per_eV_per_atom": 1.06, "mean_states_per_eV_per_atom_in_ranges_from_the_fermi_level": {"−1.5 to 0 eV": 1.05, "−0.3 to 0 eV": 1.06, "0 to 0.3 eV": 0.89, "0 to 1.5 eV": 0.95}, "shares_at_the_fermi_level_percent": {"Zr 4d": 79, "Rh 4d": 4, "In 5p": 4, "the rest": 12}, "states_at_the_fermi_level_per_eV_per_atom_of_its_element": {"Zr 4d": 1.12, "Rh 4d": 0.38, "In 5s": 0.036, "In 5p": 0.32}}, "ground_state": {"method": "r²SCAN", "program": "our DFT code", "energy_above_hull_meV_per_atom": 67, "magnetic_order": "none"}, "notes_on_the_results": {"notes": ["Within 1.5 eV of the Fermi level the density of states, per eV and atom and averaged over about 0.1 eV, is highest (1.29) at −1.35 eV. Within 1.5 eV of the Fermi level it is lowest (0.78) at −1.00 eV."]}, "run_times": {"this_property": ["Our DFT code, r²SCAN single point with density of states (8 atoms, 7×7×7 k-mesh, 12×12×12 k-mesh for the density of states): 25 s on 16 vCPUs (AMD EPYC)."]}}